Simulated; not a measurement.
{"material": "amorphous Ta₂O₅", "defect": "interstitial Br", "method": "These results are calculated by density functional theory, in the hybrid HSE06 unless a key names another functional. The film is modelled by 6 periodic cells, with no surface, which were chosen from 8 for a low energy and a wide gap. First the learned potential PET-MAD-S 1.6 quenched them from the melt at about 70 K/ps, with springs to keep hot anions from pairing. r²SCAN then aged each by keeping whichever of over 100 local disturbances lowered it, and r²SCAN+rVV10 relaxed it to zero stress. Plain r²SCAN then relaxed its atoms once more. Each site is a random hollow of a cell. The film only relaxes about the defect, and isn't melted or annealed with it, so an impurity that was there during growth may be bonded otherwise. The search can move the defect by a bond or more, and to another place at each charge. Our plane-wave PAW DFT code relaxed each charge at fixed volume and spin, first in r²SCAN (500 eV) from distorted starts and from the neighbouring charges' structures, and then in HSE06 (450 eV) from the best of those, at Γ. Spin–orbit coupling and zero-point motion are left out. Charged cells have Kumagai and Oba's correction, and vertical levels that of Gake et al., both in our own code, with the film's dielectric constants from perturbation theory in r²SCAN, at Γ in one to three of its cells.", "known_error": "In our tests, mostly on vacancies, H and main-group guests in oxides and nitrides, a site's thermodynamic level in HSE06 moved by 0.05 eV in VASP at the same structures (root mean square), by 0.2 in a cell four times as large, and by 0.2 with 60% more starts, which moved a mean of six sites by 0.1. Most hardly moved, and a few by 1 eV or more. Those starts moved HSE06's vertical levels by 0.4 eV, and formation energies in both HSE06 and r²SCAN by 0.2, apart from two sites in Si₃N₄. Where we compared them, HSE06's gaps of such cells lay from about 1.5 eV under measured ones (SiO₂ and AlN) to about 1 over (Nb₂O₅), so whether a level near an edge is in a real film's gap isn't settled.", "check_against_measurements": "In HSE06, eleven vertical levels in amorphous oxides were 0.9 eV from measured absorption, photoemission and detrapping energies (root mean square), which misses our bar of 0.6, though an absorption also has the attraction that these leave out. The error in a change was 1.2 eV, against 2.1 for predicting none. HSE06's thermodynamic levels in two silicate glasses failed against redox potentials in melts: under 80% of pairs were in order, and changes were worse than predicting none. A melt compensates each charge and these cells don't, and the errors follow the defect's charge, by about 1 eV for each unit.", "definitions": "A level is the Fermi level at which two relaxed charges are equal in energy, whatever barrier lies between them. A vertical level keeps the atoms of its first charge, and has no attraction between electron and hole. Each method's edges are its own highest filled and lowest empty levels of the same cell with nothing added. They can be tail states, and they and the film's own traps can lie on the miscoordinated atoms that a fast quench leaves. U is the level at which a charge gains an electron less that at which it loses one. It is given only at sites where every carrier is on or beside the defect, so its mean needn't be the difference of the mean levels. A carrier counts as spread if under about half of it lies in a sphere of 15 atoms' volume. So small a cell can't hold a shallow, hydrogen-like state. A state with no unpaired electron is spin-restricted. Each method has its own state of each charge, which is the lowest that it found, except that one with a spread carrier has to be 0.7 eV lower to count, and one with a carrier trapped elsewhere 0.5 eV. Charges that weren't tried can be lower, as the film itself can trap further carriers. A bond is any contact within 0.45 Å of the covalent radii's sum that no third atom bridges at over 80°. Formation energies have the Fermi level at the method's own valence edge, and exchange atoms with solid Br₂. They leave out what the glass itself gained, where undoing the defect shows a gain. An atom's spin or share is that in its Voronoi cell.", "charges_tried": ["+1", "0", "−1"], "site": "6 of 6", "place_angstrom": [5.82, 8.86, 4.16], "the_host_cells_atoms_by_number_of_bonds_in_r2scan": {"O": {"2": 54, "3": 21}, "Ta": {"4": 1, "5": 9, "6": 18, "7": 2}}, "structure_before_relaxing_made_from_the_r2scan_host": {"lattice_angstrom": [[11.771, -0.259, -0.158], [-0.258, 11.714, 0.072], [-0.147, 0.063, 10.835]], "positions_angstrom": {"O1": [6.88, 5.65, 2.78], "O2": [3.8, 0.93, 8.19], "O3": [10.75, 1.14, 3.87], "O4": [6.19, 8.53, 7.12], "O5": [8.62, 11.17, 3.33], "O6": [0.07, 5.25, 7.31], "O7": [11.25, 5.93, 4.68], "O8": [5.7, 2.17, 9.89], "O9": [7.59, 6.25, 7.73], "O10": [4.79, 5.9, 7.98], "O11": [0.36, 3.97, 9.86], "O12": [8.88, 4.71, 0.42], "O13": [8.34, 9.63, 6.53], "O14": [4.68, 4.22, 3.54], "O15": [10.03, 8.7, 3.91], "O16": [6.92, 3.32, 1.42], "O17": [3.72, 3.0, 0.75], "O18": [0.02, 7.33, 10.18], "O19": [7.99, 8.76, 2.0], "O20": [2.47, 4.02, 6.28], "O21": [2.38, 10.32, 9.46], "O22": [5.54, 10.63, 3.24], "O23": [1.29, 1.76, 7.26], "O24": [2.24, 11.01, 6.67], "O25": [1.93, 5.25, 3.95], "O26": [4.18, 1.75, 5.39], "O27": [5.2, 10.63, 8.81], "O28": [0.22, 9.36, 5.98], "O29": [8.71, 3.28, 3.51], "O30": [5.91, 9.42, 0.52], "O31": [2.63, 3.12, 8.89], "O32": [11.24, 0.87, 9.79], "O33": [4.19, 6.58, 5.5], "O34": [7.0, 7.18, 4.82], "O35": [10.67, 11.43, 1.7], "O36": [6.95, 1.12, 4.34], "O37": [3.32, 9.97, 1.47], "O38": [2.08, 2.46, 3.25], "O39": [4.24, 0.28, 0.14], "O40": [1.94, 1.11, 10.06], "O41": [7.75, 3.27, 7.35], "O42": [1.88, 0.48, 1.67], "O43": [-0.07, 3.37, 5.35], "O44": [5.27, 11.01, 6.23], "O45": [9.28, 1.61, 5.73], "O46": [8.77, 1.92, 9.84], "O47": [9.37, 9.86, 0.3], "O48": [9.12, 7.62, 10.1], "O49": [10.74, 8.2, 1.55], "O50": [4.25, 6.86, 3.08], "O51": [7.81, 0.35, 7.66], "O52": [9.7, 5.87, 2.59], "O53": [6.9, 6.97, 10.6], "O54": [10.74, 9.3, 8.57], "O55": [1.86, 6.74, 6.01], "O56": [1.03, 7.52, 3.08], "O57": [8.87, 1.57, 1.63], "O58": [0.51, 10.06, 0.28], "O59": [6.21, 4.84, 5.71], "O60": [0.43, 10.75, 3.52], "O61": [9.99, 5.4, 8.98], "O62": [2.64, 8.86, 4.65], "O63": [4.86, 3.24, 7.58], "O64": [4.79, 1.31, 2.74], "O65": [1.16, 0.84, 4.98], "O66": [9.68, 7.58, 6.49], "O67": [11.65, 2.16, 1.5], "O68": [6.76, 0.35, 0.83], "O69": [10.55, 11.29, 6.5], "O70": [6.91, 4.48, 9.39], "O71": [3.49, 8.67, 7.61], "O72": [2.02, 6.32, 8.67], "O73": [3.15, 11.3, 4.21], "O74": [10.78, 2.15, 7.67], "O75": [7.52, 9.66, 9.23], "Ta76": [7.51, 8.73, 10.9], "Ta77": [8.28, 4.61, 2.24], "Ta78": [7.33, 2.0, 0.21], "Ta79": [5.55, 5.86, 4.2], "Ta80": [9.51, 9.79, 2.37], "Ta81": [8.82, 1.89, 7.7], "Ta82": [6.67, 10.31, 7.66], "Ta83": [0.74, 2.27, 9.05], "Ta84": [7.74, 7.66, 6.42], "Ta85": [3.79, 2.84, 2.63], "Ta86": [1.61, 10.39, 4.97], "Ta87": [8.26, 5.8, 9.72], "Ta88": [5.14, 0.19, 4.53], "Ta89": [2.67, 7.04, 4.08], "Ta90": [10.46, 1.18, 0.57], "Ta91": [0.7, 1.01, 3.05], "Ta92": [11.39, 1.3, 5.82], "Ta93": [3.27, 2.45, 6.86], "Ta94": [0.82, 4.99, 5.5], "Ta95": [3.26, 6.86, 7.36], "Ta96": [0.15, 5.69, 9.08], "Ta97": [8.71, 1.35, 3.82], "Ta98": [3.45, 10.6, 8.03], "Ta99": [10.39, 9.36, 6.75], "Ta100": [3.81, 2.0, 9.96], "Ta101": [5.1, 10.8, 1.44], "Ta102": [10.8, 8.6, 10.43], "Ta103": [10.94, 7.14, 3.25], "Ta104": [6.14, 4.61, 7.6], "Ta105": [2.13, 10.98, 0.42], "Br106": [5.82, 8.86, 4.16]}}, "gap_in_hse06_ev": 4.88, "gap_in_r2scan_ev": 3.79, "levels": [{"charges": "+1/0", "above_valence_edge_in_hse06_ev": 2.89, "below_conduction_edge_in_hse06_ev": 1.99, "above_valence_edge_in_r2scan_ev": 2.0}, {"charges": "0/−1", "above_valence_edge_in_hse06_ev": 2.46, "below_conduction_edge_in_hse06_ev": 2.42, "above_valence_edge_in_r2scan_ev": 1.61}, {"charges": "+1/−1", "above_valence_edge_in_hse06_ev": 2.68, "below_conduction_edge_in_hse06_ev": 2.2, "above_valence_edge_in_r2scan_ev": 1.8}], "vertical_levels": [{"from_charge": "0", "to_charge": "+1", "above_valence_edge_in_hse06_ev": 0.59, "below_conduction_edge_in_hse06_ev": 4.29}, {"from_charge": "0", "to_charge": "−1", "above_valence_edge_in_hse06_ev": 4.02, "below_conduction_edge_in_hse06_ev": 0.85}, {"from_charge": "−1", "to_charge": "0", "above_valence_edge_in_hse06_ev": 0.75, "below_conduction_edge_in_hse06_ev": 4.13}], "u_by_charge_in_hse06_ev": {"0": -0.43}, "states_in_hse06": [{"charge": "+1", "unpaired_electrons": 0, "carriers": "on or beside the defect", "lowest_of_the_charges_tried_at_fermi_levels": "below 2.68 eV", "formation_energy_in_r2scan_ev": -0.83, "correction_included_in_hse06_ev": 0.24, "bonds_of_the_added_Br": "O at 1.79, Ta at 2.76 Å", "new_bonds_between_anions": ["O44–Br106 at 1.79 Å"], "other_minima": [{"uncorrected_energy_over_this_in_hse06_ev": 0.65, "unpaired_electrons": 0}], "unpaired_electrons_tried_in_either_method": [0, 2], "starts": {"HSE06": 2, "r²SCAN": 24}, "largest_force_ev_per_angstrom": 0.044, "relaxed_positions_of_atoms_that_moved_over_0.15_angstrom": {"O1": [7.1, 5.84, 3.09], "O3": [10.67, 1.31, 3.79], "O4": [6.48, 8.37, 7.98], "O5": [8.74, 11.17, 3.47], "O6": [0.01, 5.33, 7.04], "O7": [11.65, 5.61, 4.13], "O8": [5.28, 2.66, 10.06], "O9": [7.75, 6.03, 7.98], "O11": [0.39, 3.92, 9.63], "O12": [8.84, 4.13, 0.42], "O13": [8.33, 9.61, 7.02], "O14": [4.79, 4.48, 3.65], "O15": [10.61, 8.31, 3.32], "O16": [6.69, 3.49, 1.51], "O17": [3.25, 3.52, 0.87], "O18": [0.1, 7.51, 9.2], "O19": [8.26, 8.83, 2.35], "O20": [2.51, 3.78, 6.08], "O21": [2.14, 10.48, 9.28], "O22": [5.32, 11.14, 2.54], "O24": [2.46, 10.86, 6.48], "O25": [2.33, 5.11, 3.78], "O26": [4.21, 1.44, 5.5], "O27": [5.12, 10.55, 9.33], "O28": [0.16, 9.6, 6.01], "O30": [6.21, 9.18, 0.7], "O32": [11.06, 0.94, 9.75], "O33": [4.31, 6.74, 5.61], "O34": [7.03, 7.36, 5.27], "O35": [10.46, 11.62, 1.51], "O36": [6.78, 1.15, 4.11], "O37": [3.52, 9.92, 0.89], "O38": [1.81, 2.59, 3.21], "O39": [4.06, 0.52, 0.22], "O40": [1.78, 1.17, 10.11], "O42": [1.67, 0.32, 1.66], "O44": [5.3, 10.6, 6.9], "O45": [9.14, 1.56, 5.66], "O46": [8.72, 2.04, 9.74], "O47": [9.84, 9.33, 0.67], "O48": [9.09, 7.62, 9.85], "O49": [11.32, 6.92, 0.74], "O50": [4.46, 7.11, 3.22], "O51": [7.76, 0.26, 7.83], "O52": [9.78, 5.63, 2.39], "O53": [7.52, 6.59, 11.35], "O54": [10.8, 9.6, 8.7], "O55": [1.98, 6.61, 5.91], "O56": [1.46, 7.29, 2.72], "O57": [8.65, 1.62, 1.58], "O58": [0.66, 9.69, 0.41], "O59": [6.33, 4.94, 5.85], "O60": [-0.07, 10.81, 3.49], "O61": [10.13, 5.24, 9.21], "O62": [2.4, 8.92, 4.5], "O64": [4.37, 2.04, 2.79], "O65": [1.03, 0.78, 4.87], "O66": [9.76, 7.69, 6.59], "O67": [11.52, 2.3, 1.4], "O68": [6.69, 0.64, 0.23], "O69": [10.39, 11.36, 6.5], "O70": [7.0, 4.29, 9.52], "O71": [3.49, 8.6, 7.79], "O72": [2.16, 6.01, 8.55], "O73": [2.93, 11.39, 3.88], "O75": [7.79, 9.94, 9.91], "Ta76": [7.81, 8.52, 11.38], "Ta78": [7.21, 2.54, 0.03], "Ta79": [5.72, 6.0, 4.36], "Ta80": [9.88, 9.98, 2.56], "Ta82": [6.83, 10.2, 8.39], "Ta83": [0.62, 2.19, 8.95], "Ta84": [7.87, 7.63, 6.86], "Ta85": [3.31, 3.62, 2.77], "Ta86": [1.47, 10.5, 4.9], "Ta87": [8.46, 5.65, 9.86], "Ta88": [4.81, 0.6, 3.84], "Ta89": [2.8, 7.12, 4.06], "Ta90": [10.23, 1.43, 0.46], "Ta91": [0.53, 1.14, 2.88], "Ta92": [11.28, 1.32, 5.71], "Ta93": [3.32, 2.28, 6.92], "Ta94": [1.01, 4.88, 5.4], "Ta96": [0.26, 5.66, 8.8], "Ta97": [8.56, 1.38, 3.74], "Ta99": [10.38, 9.5, 6.94], "Ta100": [3.5, 2.31, 10.31], "Ta101": [5.28, 10.86, 0.7], "Ta102": [10.97, 8.36, 10.28], "Ta103": [11.31, 6.76, 2.64], "Br106": [5.52, 10.08, 5.2]}}, {"charge": "0", "unpaired_electrons": 1, "carriers": "on or beside the defect", "formation_energy_in_r2scan_ev": 1.17, "bonds_of_the_added_Br": "Ta at 2.69 Å", "atoms_with_most_spin": [{"atom": "Br106", "spin": 0.63}, {"atom": "O44", "spin": 0.28, "from_the_added_atom_angstrom": 2.3, "bonds": "Ta at 1.97, Ta at 2.01 Å"}], "other_minima": [{"uncorrected_energy_over_this_in_hse06_ev": 0.42, "unpaired_electrons": 1}], "unpaired_electrons_tried_in_either_method": [1], "starts": {"HSE06": 2, "r²SCAN": 22}, "largest_force_ev_per_angstrom": 0.032, "relaxed_positions_of_atoms_that_moved_over_0.15_angstrom": {"O1": [7.09, 5.83, 3.05], "O3": [10.68, 1.31, 3.79], "O4": [6.45, 8.37, 7.91], "O5": [8.76, 11.16, 3.46], "O6": [0.03, 5.33, 7.04], "O7": [11.67, 5.61, 4.12], "O8": [5.29, 2.67, 10.05], "O9": [7.75, 6.04, 7.98], "O11": [0.38, 3.93, 9.64], "O12": [8.84, 4.16, 0.42], "O13": [8.34, 9.61, 7.01], "O14": [4.81, 4.48, 3.65], "O15": [10.64, 8.31, 3.3], "O16": [6.7, 3.47, 1.51], "O17": [3.29, 3.46, 0.89], "O18": [0.12, 7.51, 9.21], "O19": [8.31, 8.82, 2.33], "O20": [2.52, 3.77, 6.08], "O21": [2.22, 10.47, 9.33], "O22": [5.34, 11.29, 2.46], "O24": [2.4, 10.88, 6.51], "O25": [2.36, 5.09, 3.8], "O26": [4.21, 1.4, 5.55], "O27": [5.09, 10.5, 9.43], "O28": [0.13, 9.59, 6.01], "O30": [6.22, 9.18, 0.81], "O32": [11.06, 0.94, 9.75], "O33": [4.32, 6.74, 5.6], "O34": [7.1, 7.3, 5.25], "O35": [10.47, 11.63, 1.51], "O36": [6.81, 1.14, 4.18], "O37": [3.54, 9.93, 0.94], "O38": [1.79, 2.6, 3.22], "O39": [4.07, 0.52, 0.22], "O40": [1.77, 1.17, 10.12], "O41": [7.66, 3.14, 7.36], "O42": [1.69, 0.32, 1.67], "O44": [5.27, 10.72, 7.04], "O46": [8.74, 2.07, 9.74], "O47": [9.84, 9.37, 0.64], "O48": [9.11, 7.62, 9.83], "O49": [11.31, 6.91, 0.73], "O50": [4.46, 7.08, 3.2], "O51": [7.82, 0.25, 7.87], "O52": [9.77, 5.63, 2.41], "O53": [7.49, 6.62, 11.3], "O54": [10.82, 9.61, 8.71], "O55": [2.0, 6.6, 5.91], "O56": [1.47, 7.26, 2.7], "O57": [8.66, 1.62, 1.59], "O58": [0.67, 9.67, 0.43], "O59": [6.32, 4.92, 5.84], "O60": [-0.06, 10.81, 3.49], "O61": [10.13, 5.25, 9.2], "O62": [2.36, 8.89, 4.51], "O64": [4.37, 2.0, 2.9], "O65": [1.04, 0.78, 4.86], "O66": [9.77, 7.68, 6.62], "O67": [11.53, 2.31, 1.4], "O68": [6.72, 0.65, 0.17], "O69": [10.4, 11.37, 6.52], "O70": [7.01, 4.3, 9.51], "O71": [3.48, 8.61, 7.77], "O72": [2.16, 6.02, 8.55], "O73": [2.95, 11.34, 3.92], "O75": [7.69, 9.89, 9.88], "Ta76": [7.81, 8.54, 11.35], "Ta78": [7.21, 2.53, 0.01], "Ta79": [5.72, 6.0, 4.35], "Ta80": [9.89, 9.97, 2.54], "Ta82": [6.74, 10.21, 8.3], "Ta83": [0.63, 2.2, 8.96], "Ta84": [7.88, 7.63, 6.84], "Ta85": [3.35, 3.56, 2.79], "Ta86": [1.45, 10.48, 4.91], "Ta87": [8.46, 5.66, 9.85], "Ta88": [4.86, 0.5, 3.91], "Ta89": [2.8, 7.1, 4.04], "Ta90": [10.23, 1.44, 0.46], "Ta91": [0.54, 1.14, 2.87], "Ta93": [3.31, 2.27, 6.93], "Ta94": [1.03, 4.87, 5.4], "Ta96": [0.27, 5.67, 8.79], "Ta99": [10.37, 9.51, 6.96], "Ta100": [3.51, 2.28, 10.28], "Ta101": [5.3, 10.85, 0.65], "Ta102": [10.98, 8.38, 10.28], "Ta103": [11.32, 6.74, 2.64], "Br106": [5.62, 9.9, 4.9]}}, {"charge": "−1", "unpaired_electrons": 0, "lowest_of_the_charges_tried_at_fermi_levels": "above 2.68 eV", "formation_energy_in_r2scan_ev": 2.78, "correction_included_in_hse06_ev": -0.12, "bonds_of_the_added_Br": "Ta at 2.55, Ta at 2.94 Å", "unpaired_electrons_tried_in_either_method": [0], "starts": {"HSE06": 2, "r²SCAN": 16}, "largest_force_ev_per_angstrom": 0.016, "relaxed_positions_of_atoms_that_moved_over_0.15_angstrom": {"O4": [6.53, 8.42, 7.09], "O5": [8.54, 11.3, 3.26], "O7": [11.07, 5.74, 4.73], "O8": [5.67, 2.33, 9.89], "O9": [7.8, 6.17, 7.68], "O12": [8.64, 4.6, 0.38], "O13": [8.6, 9.6, 6.5], "O15": [10.04, 8.98, 3.91], "O16": [6.78, 3.29, 1.52], "O18": [0.07, 7.26, 10.33], "O19": [7.96, 8.88, 1.92], "O22": [5.64, 10.82, 3.1], "O25": [1.73, 5.2, 3.99], "O27": [5.26, 10.51, 8.6], "O28": [0.24, 9.55, 6.11], "O30": [5.97, 9.48, 0.4], "O33": [3.95, 6.47, 5.44], "O34": [8.86, 6.92, 4.77], "O36": [6.95, 1.28, 4.31], "O44": [5.6, 10.99, 6.04], "O49": [10.61, 8.16, 1.68], "O50": [3.86, 6.74, 2.96], "O52": [9.61, 5.84, 2.42], "O54": [10.99, 9.44, 8.87], "O55": [1.68, 6.73, 6.07], "O56": [0.65, 7.55, 3.41], "O58": [0.66, 9.91, 0.55], "O59": [6.28, 5.26, 5.62], "O60": [0.59, 10.76, 3.45], "O61": [10.03, 5.33, 9.16], "O63": [4.91, 3.35, 7.38], "O66": [9.94, 7.65, 7.09], "O68": [6.79, 0.45, 0.68], "O69": [10.55, 11.41, 6.83], "O70": [6.82, 4.61, 9.29], "Ta76": [7.61, 8.81, 10.8], "Ta79": [5.26, 5.91, 4.09], "Ta82": [6.78, 10.21, 7.5], "Ta84": [8.21, 7.58, 6.35], "Ta89": [2.36, 7.01, 4.09], "Ta94": [0.69, 4.98, 5.59], "Ta99": [10.55, 9.5, 7.08], "Ta101": [5.19, 10.85, 1.32], "Ta102": [10.88, 8.54, 10.64], "Ta103": [10.5, 7.1, 3.51], "Ta104": [6.19, 4.73, 7.48], "Br106": [6.24, 8.26, 4.27]}}]}